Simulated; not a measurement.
{"formula": "CsNaSe", "space_group": "P4/nmm", "property": "phonon spectrum", "method": {"name": "harmonic phonons by finite displacements in r²SCAN+rVV10", "program": "The DFT code for the forces and phonopy 4.13 for the interpolation, with our own scripts for the force constants and sums", "known_error": "In our tests of r²SCAN on insulators without moments, the highest optical frequency at Γ, without any longitudinal shift, was typically 1.3% from the measured one (91 crystals) and the entropy at 298 K 1.2% (62), with nine in ten within about 6 and 4%, but one soft polar mode was 30% too low."}, "notes": ["The force constants are from frozen waves at 12 distinct wavevectors, on a superlattice that is at least 16 Å across.", "The LO–TO splitting is from Born charges and ε∞ found by perturbation theory with r²SCAN.", "The optical frequencies at Γ are without the shift of the longitudinal modes.", "The sums over the modes are given whether or not the crystal survives to each temperature, and leave out anharmonicity and thermal expansion.", "An instability between the calculated wavevectors could be missed, as could a weak one to a uniform strain.", "The Debye temperature is that of a Debye spectrum with the same mean frequency, and can lie far from the usual one, which rests on the sound waves.", "The dispersion's lines are in the reciprocal axes of the conventional cell, and run from Γ up to the wave that doubles the primitive cell. A point with * is interpolated, which is least sure for the lowest branches, and can make a real mode imaginary. At ζ = 0 the longitudinal modes have their shift for that direction.", "The remaining notes are on the crystal's structure and ground state.", "The gap in r²SCAN+rVV10 is typically 20 to 30% too narrow, by our tests."], "caution": "The crystal's structure or ground state is in some doubt; see the notes after the results.", "structure": {"origin_choice": 2, "cell": {"a": 4.941, "c": 8.062}, "sites": [["Cs", "2c", 0.25, 0.25, 0.3505], ["Na", "2a", 0.75, 0.25, 0], ["Se", "2c", 0.25, 0.25, 0.8045]], "relaxed_in": "r²SCAN+rVV10", "starting_structure": "a measured one from the Crystallography Open Database"}, "values": {"has_imaginary_modes": false, "highest_frequency_cm-1": 215, "optical_frequencies_at_gamma_cm-1": [51, 51, 66, 68, 68, 84, 94, 94, 115, 152, 162, 162, 192, 192, 195], "highest_longitudinal_frequency_at_gamma_cm-1": 215, "frequencies_at_zone_boundary_cm-1": {"Z": [22, 22, 40, 40, 50, 57, 72, 72, 82, 94, 94, 128, 152, 162, 162, 192, 192, 215], "M": [44, 44, 57, 57, 64, 64, 89, 89, 91, 91, 117, 117, 139, 139, 165, 165, 213, 213], "R": [45, 45, 48, 48, 50, 50, 80, 80, 91, 91, 124, 124, 165, 165, 177, 177, 183, 183], "X": [48, 48, 51, 51, 59, 59, 80, 80, 85, 85, 120, 120, 165, 165, 177, 177, 186, 186], "A": [48, 48, 49, 49, 61, 61, 88, 88, 102, 102, 117, 117, 139, 139, 166, 166, 208, 208]}, "dispersion_cm-1": {"(ζ, 0, 0)": {"ζ = 0": [0, 0, 0, 51, 51, 66, 68, 81, 84, 94, 94, 115, 152, 162, 192, 192, 195, 198], "ζ = 1/8*": [13, 17, 26, 51, 52, 63, 69, 84, 84, 93, 99, 114, 152, 163, 188, 191, 195, 197], "ζ = 1/4": [29, 31, 46, 51, 52, 58, 71, 85, 88, 90, 109, 113, 154, 166, 180, 188, 192, 193], "ζ = 3/8*": [42, 46, 51, 52, 52, 62, 75, 85, 85, 87, 116, 118, 159, 171, 172, 183, 188, 189], "ζ = 1/2": [48, 48, 51, 51, 59, 59, 80, 80, 85, 85, 120, 120, 165, 165, 177, 177, 186, 186]}, "(ζ, ζ, 0)": {"ζ = 0": [0, 0, 0, 51, 51, 66, 68, 81, 84, 94, 94, 115, 152, 162, 192, 192, 195, 198], "ζ = 1/8*": [19, 22, 36, 50, 53, 61, 69, 84, 87, 97, 98, 114, 151, 162, 186, 186, 197, 199], "ζ = 1/4": [37, 40, 48, 55, 58, 61, 74, 84, 90, 103, 104, 114, 149, 161, 169, 175, 202, 203], "ζ = 3/8*": [43, 44, 54, 56, 63, 66, 84, 85, 90, 99, 112, 116, 143, 149, 164, 168, 209, 210], "ζ = 1/2": [44, 44, 57, 57, 64, 64, 89, 89, 91, 91, 117, 117, 139, 139, 165, 165, 213, 213]}, "(0, 0, ζ)": {"ζ = 0": [0, 0, 0, 51, 51, 66, 68, 68, 94, 94, 108, 115, 152, 162, 162, 192, 192, 215], "ζ = 1/8*": [7, 7, 14, 49, 49, 65, 69, 69, 94, 94, 102, 119, 152, 162, 162, 192, 192, 215], "ζ = 1/4*": [14, 14, 29, 46, 46, 64, 71, 71, 93, 94, 94, 124, 152, 162, 162, 192, 192, 215], "ζ = 3/8*": [19, 19, 42, 42, 42, 62, 72, 72, 86, 94, 94, 127, 152, 162, 162, 192, 192, 215], "ζ = 1/2": [22, 22, 40, 40, 50, 57, 72, 72, 82, 94, 94, 128, 152, 162, 162, 192, 192, 215]}}, "density_of_states": {"bin_width_cm-1": 20, "percent_of_modes": [1, 4, 24, 10, 16, 10, 2, 6, 13, 9, 5]}, "mean_frequency_cm-1": 107, "mean_frequency_by_element_cm-1": {"Cs": 55, "Na": 165, "Se": 100}, "debye_temperature_of_the_mean_frequency_K": 205, "widest_gap_cm-1": 11, "branch_groups": [{"branches": 12, "range_cm-1": [0, 128], "kinetic_energy_percent": {"Cs": 50, "Se": 45}}, {"branches": 6, "range_cm-1": [139, 215], "kinetic_energy_percent": {"Na": 89}}], "zero_point_energy_meV_per_atom": 19.9, "vibrational_free_energy_meV_per_atom": {"50 K": 18, "100 K": 10, "200 K": -20, "298 K": -61, "600 K": -234, "1000 K": -522}, "vibrational_entropy_J_per_K_mol_atoms": {"50 K": 9.0, "100 K": 20.7, "200 K": 36.0, "298 K": 45.5, "600 K": 62.7, "1000 K": 75.4}, "isochoric_heat_capacity_J_per_K_mol_atoms": {"50 K": 13.1, "100 K": 20.1, "200 K": 23.5, "298 K": 24.3, "600 K": 24.8, "1000 K": 24.9}, "isochoric_specific_heat_at_298_K_J_per_g_K": 0.31, "mean_on_site_force_constant_N_per_m": {"Cs": 27, "Na": 39, "Se": 52}, "rms_displacement_along_one_axis_at_298_K_Å": {"Cs": 0.157, "Na": 0.144, "Se": 0.131}, "rms_displacement_along_one_axis_at_0_K_Å": {"Cs": 0.05, "Na": 0.07, "Se": 0.05}, "rms_displacement_by_axis_at_298_K_Å": {"Cs": {"c": 0.156, "perpendicular to c": 0.158}, "Na": {"c": 0.152, "perpendicular to c": 0.141}, "Se": {"c": 0.14, "perpendicular to c": 0.126}}}, "ground_state": {"method": "r²SCAN+rVV10", "program": "dft", "energy_above_hull_meV_per_atom": 0, "magnetic_order": "none"}, "notes_on_the_results": {"notes": ["The zone's boundary is listed only where a wave doubles the cell. The softest mode there has 45% of its kinetic energy on Cs, 42% on Se and 12% on Na, and moves the atoms mostly perpendicular to c.", "The remaining notes are on the crystal's structure and ground state.", "Learned potentials relaxed some other structures of this formula and put them higher, and DFT didn't calculate them, so one may still be lower."]}, "run_times": {"this_property": ["r²SCAN+rVV10 single point, 7 runs (6 atoms, 128 k-points): 11 to 26 s each on 4 vCPUs (AMD EPYC), summing to 2.5 min.", "r²SCAN+rVV10 single point, 31 runs: from 12 s (12 atoms, 64 k-points) to 36 s (24 atoms, 32 k-points) on 16 vCPUs (AMD EPYC), summing to 12 min.", "r²SCAN DFPT permittivity and Born charges with their ground state (6 atoms, 72 k-points, further k-points of its own for the field's response): 33 s on 4 vCPUs (AMD EPYC).", "phonopy, phonon spectrum and thermal properties from given force constants (6 atoms): 2 s on 4 vCPUs (AMD EPYC).", "phonopy, phonon density of states from given force constants (6 atoms): 2 s on 4 vCPUs (AMD EPYC).", "phonopy, phonon dispersion from given force constants (6 atoms): 2 s on 4 vCPUs (AMD EPYC).", "Together these used 3.3 vCPU-hours."]}}